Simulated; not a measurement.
{"formula": "La3Mg7Pt4", "space_group": "C2/m", "property": "Bader charges", "method": {"name": "r²SCAN, with Bader's analysis of the density", "program": "our DFT code", "known_error": "In our tests on over 100 crystals, our DFT code's and VASP's mean charges of an element differed by 0.01 e in the median, and by about 0.3 e at most, in perchlorates, where our DFT code's match a calculation with all the electrons."}, "notes": ["Sites are numbered by element in the order of the structure's list, and are given only where an element's atoms differ by 0.05 e or more.", "A Bader charge is not an oxidation state: in a salt it's usually smaller, and in an alloy it also counts how the atoms share the space.", "Our own script averages the atoms' charges, and gives any maximum of the density on a bond between two like atoms of a non-metal or metalloid to those atoms.", "Electrons between the atoms, as in an electride, count as an atom's unless the density has a maximum there.", "The values leave out spin–orbit coupling."], "structure": {"cell": {"a": 16.433, "b": 4.325, "c": 10.573, "beta": 123.87}, "sites": [["La", "2a", 0, 0, 0], ["La", "4i", 0.3018, 0, 0.2847], ["Mg", "2c", 0, 0, 0.5], ["Mg", "4i", 0.1687, 0, 0.4303], ["Mg", "4i", 0.321, 0, 0.9893], ["Mg", "4i", 0.4869, 0, 0.704], ["Pt", "4i", 0.1103, 0, 0.8205], ["Pt", "4i", 0.3371, 0, 0.7386]], "relaxed_in": "r²SCAN", "starting_structure": "a calculated one from the Alexandria database"}, "values": {"mean_charges_e": {"La": 1.39, "Mg": 1.26, "Pt": -3.24}, "charges_of_unlike_sites_e": {"La1": 1.58, "La2": 1.3, "Mg1": 0.9, "Mg2": 1.21, "Mg3": 1.47, "Mg4": 1.27, "Pt1": -3.35, "Pt2": -3.13}, "mean_basin_volumes_Å3": {"La": 23.9, "Mg": 9.4, "Pt": 43.5}}, "ground_state": {"method": "r²SCAN", "program": "our DFT code", "energy_above_hull_meV_per_atom": 36, "magnetic_order": "none"}, "run_times": {"this_property": ["Our DFT code, r²SCAN single point with Bader charges (14 atoms, 288 k-points): 23 s on 16 vCPUs (AMD EPYC)."]}}